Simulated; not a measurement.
{"formula": "BaAu2AlSe4", "space_group": "I222", "property": "relaxed structure and formation energy", "method": {"name": "r²SCAN+rVV10", "program": "dft"}, "notes": ["A learned potential took the relaxation's first steps, and DFT finished it. No distortion of lower symmetry was looked for, except any that an order of spins or orbitals brings, so the crystal may be unstable against one.", "The values with spin–orbit coupling rest on a further run, with no atom moved. All the others leave it out.", "The hull is built from a list of measured and predicted phases of these elements, in the same method. Most of those were relaxed by a learned potential and then loosely by DFT, which in a few left the potential's cell as it was.", "In our tests the cohesive energies of 22 transition metals missed by 0.4 eV per atom on average, and a compound carries its elements' errors in proportion.", "The states at the Fermi level are averaged over about 0.1 eV.", "The formation energy is relative to bcc Ba, fcc Au, fcc Al and trigonal Se.", "Our list of phases has no other structure of this formula, so none was compared."], "structure": {"cell": {"a": 6.915, "b": 7.206, "c": 8.251}, "sites": [["Ba", "2a", 0, 0, 0], ["Au", "4j", 0, 0.5, 0.1698], ["Al", "2c", 0, 0, 0.5], ["Se", "8k", 0.2003, 0.1949, 0.6643]], "relaxed_in": "r²SCAN+rVV10", "before_relaxation": {"source": "a calculated one from the Alexandria database", "space_group": "I222", "cell": {"a": 6.974, "b": 7.335, "c": 8.457}, "sites": [["Ba", "2a", 0, 0, 0], ["Au", "4j", 0, 0.5, 0.1705], ["Al", "2c", 0, 0, 0.5], ["Se", "8k", 0.1997, 0.193, 0.6636]]}}, "values": {"formation_energy_eV_per_atom": -0.945, "energy_above_hull_meV_per_atom": 57, "cohesive_energy_eV_per_atom": 4.0, "band_gap_eV": 0.0, "states_at_fermi_level_per_eV_per_atom": 0.31, "unenhanced_sommerfeld_coefficient_mJ_per_K2_per_mol_of_atoms": 0.73, "density_g_per_cm3": 7.06, "volume_Å3_per_atom": 25.7, "magnetic_order": "none", "formation_energy_with_spin_orbit_eV_per_atom": -0.937, "band_gap_with_spin_orbit_eV": 0.0, "states_at_fermi_level_with_spin_orbit_per_eV_per_atom": 0.32, "dimensions_of_bonding": 3, "is_polar": false, "nearest_neighbours_Å": {"Al–Se": 2.39, "Au–Se": 2.5, "Ba–Se": 3.31}, "neighbours": {"Ba": "8 Se (4 at 3.31 and 4 at 3.40 Å) [BaSe₈ triangular dodecahedron]", "Au": "4 Se (2 at 2.50 and 2 at 2.94 Å) and 1 Au at 2.80 Å [AuSe₄, with angles of 89, 92, 124 and 178°]", "Al": "4 Se at 2.39 Å [AlSe₄ tetrahedron]", "Se": "1 Al at 2.39 Å, 2 Au at 2.50 and 2.94 Å and 2 Ba at 3.31 and 3.40 Å"}, "shortest_distances_of_other_pairs_Å": {"Au–Al": 3.73, "Ba–Au": 3.87}, "lowest_mixture_of_other_formulas": [{"formula": "AuSe", "space_group": "C2/m", "share_of_atoms": 0.333, "formation_energy_eV_per_atom": -0.088, "structure_is_from": "the Materials Project"}, {"formula": "Ba2AlSe4", "space_group": "P2_1/c", "share_of_atoms": 0.292, "formation_energy_eV_per_atom": -1.814, "structure_is_by_analogy": true}, {"formula": "BaAl2Se4", "space_group": "Cccm", "share_of_atoms": 0.292, "formation_energy_eV_per_atom": -1.517, "structure_is_from": "the Materials Project"}, {"formula": "Au", "share_of_atoms": 0.083}], "energy_above_that_mixture_meV_per_atom": 57}, "notes_on_the_results": {"notes": ["Through its 8 Se, Ba shares edges with 8 Au and 2 Al, and corners with 8 Ba and 4 Al. Through its 4 Se, Au shares edges with 4 Ba, and corners with 4 Au (Au–Se–Au 143°) and 4 Al. Through its 4 Se, Al shares edges with 2 Ba, and corners with 4 Ba and 8 Au.", "No lower state came from starting with parallel spins."], "on_the_method": {"known_error": "On compounds with a large volume per atom in our tests, it missed measured formation enthalpies by 0.06 eV per atom and volumes by 1.7% on average. Its competing phases and elements may have used any of our builds. Put on one zero, their energies agreed within 0.13 meV per atom in nine of ten, but about one magnetic run in fifty ended in another state."}}, "run_times": {"relaxation_and_ground_state": ["The learned potential PET-MAD, first guess at the structure, which DFT may not use (8 atoms): 14 s on 4 vCPUs (AMD EPYC).", "r²SCAN+rVV10 single point, 5 runs (8 atoms): from 13 s (192 k-points, light settings) to 30 s (432 k-points) on 4 vCPUs (AMD EPYC), summing to 1.9 min.", "r²SCAN+rVV10 relaxation (8 atoms, 192 k-points, 6 steps): 16 s on 16 vCPUs (AMD EPYC).", "r²SCAN+rVV10 single point with band energies (8 atoms, 6×6×6 k-mesh, bands at 176 k-points): 16 s on 16 vCPUs (AMD EPYC).", "r²SCAN+rVV10 single point with density of states (8 atoms, 108 k-points, 864-point k-mesh for the density of states): 14 s on 16 vCPUs (AMD EPYC).", "r²SCAN+rVV10+SOC single point with density of states (8 atoms, 108 k-points, 864-point k-mesh for the density of states): 43 s on 16 vCPUs (AMD EPYC).", "Together these used 32 vCPU-minutes."]}}